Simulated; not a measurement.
{"material": "amorphous Al₀.₅Si₀.₅O₁.₀₇N₀.₄₆ on GaN", "family": "amorphous insulators on GaN and silicon carbide", "design": {"channel": "GaN", "host": "Al", "guest": "Si", "share": 0.5, "nitrogen": 0.3}, "what": "one cell of amorphous Al₀.₅Si₀.₅O₁.₀₇N₀.₄₆", "formula": "Al25N23O53Si25", "method": "Quenched from the melt with the learned potential PET-MAD, which also gave the vibrations, and relaxed with its cell in r²SCAN (our DFT code). The gap with vibrations is from one snapshot, so its difference from the gap at rest is noisy. A gap is at Γ. It passes over one filled level for every 20 anions, and up to as many empty ones that are spread over fewer than ten atoms. The optical permittivity is from r²SCAN in VASP.", "check_against_measurements": {"summary": "Barriers for holes were compared with 18 photoemission values from three groups, mostly of simple oxides on GaN. A change of insulator within one group's values was 0.63 eV off, against 1.03 eV for predicting no change, but among the metal oxides alone it was hardly better than predicting no change. Barriers for electrons failed the same check (1.6 eV off, no better than no change), and oxynitrides, the interface's own dipole and the other properties are unchecked.", "properties": {"barrier for holes": {"bar": "missed, with an error in a change of 0.63 eV, where 0.5 was allowed and predicting no change gives 1.03", "least_change_taken_as_resolved": "0.65 eV"}}, "failed": {"barrier for electrons": "an error in a change of 1.63 eV, against a bar of 0.50 and 1.60 for predicting no change"}}, "known_limit": "Against 12 measured cases on GaN and SiC, ten of this method's conduction edges were within about 0.8 eV, as often high as low. MgO's was about 3 eV too low, and that of an oxide of Al and Ti 1.5 eV too high. So a change in the barrier for electrons between insulators was no better than predicting none.", "caveats": ["By our own rule, a cell is partly crystallised if its cations' strongest Bragg peak is over half a perfect crystal's. Glassy ones have 0.15 to 0.4 of it, and some lie between.", "The hybrid's gaps of these glasses can miss those of real films by about 2 eV either way. Silica's is 9.9 eV against a measured 8.9 (Afanas'ev and Stesmans, 2000), and MgO's barriers on GaN are 2.3 eV for holes and 0.1 for electrons, against a measured 1.2 and 2.8 (Supardan and colleagues, 2019)."], "quench_ps": 13.8, "partly_crystallised": false, "density_g_cm3": 2.582, "optical_permittivity_zz": 2.757, "gap_ev": {"r2scan": 4.13, "hse06": 5.066, "dielectric_dependent_pbe0": 6.836, "dielectric_dependent_pbe0_with_vibrations": 6.613}, "cations": {"Al": {"anions_around": 4.24, "median_bond_angstrom": 1.831}, "Si": {"anions_around": 4.0, "median_bond_angstrom": 1.678}}, "largest_force_left_ev_angstrom": 0.042, "structure_from_learned_potential": {"lattice_angstrom": [[11.825, 0.0, 0.0], [0.0, 11.825, 0.0], [0.0, 0.0, 11.825]], "sites_fractional": [["Al", 0.5162, 0.7041, 0.0734], ["Si", 0.6651, 0.3749, 0.2243], ["O", 0.7812, 0.433, 0.271], ["O", 0.967, 0.7028, 0.5466], ["Si", 0.072, 0.5285, 0.7449], ["Al", 0.4142, 0.1642, 0.4971], ["O", 0.6735, 0.243, 0.834], ["Al", 0.8033, 0.1606, 0.1708], ["Si", 0.6862, 0.6203, 0.6946], ["O", 0.5839, 0.6837, 0.6331], ["N", 0.4719, 0.2507, 0.7904], ["N", 0.1367, 0.9798, 0.8628], ["Si", 0.1506, 0.7592, 0.2799], ["O", 0.8542, 0.2684, 0.9712], ["Al", 0.2592, 0.7349, 0.6585], ["N", 0.5339, 0.8937, 0.5698], ["Al", 0.2937, 0.1687, 0.3165], ["O", 0.2299, 0.0548, 0.2448], ["Al", 0.5056, 0.409, 0.7562], ["O", 0.2902, 0.829, 0.9372], ["O", 0.9709, 0.5588, 0.841], ["N", 0.3778, 0.6591, 0.1225], ["Si", 0.4757, 0.7714, 0.6137], ["O", 0.039, 0.7022, 0.2162], ["N", 0.4275, 0.8354, 0.3457], ["O", 0.0238, 0.0666, 0.342], ["N", 0.3867, 0.2259, 0.2006], ["Si", 0.3719, 0.7083, 0.3986], ["Al", 0.5456, 0.2534, 0.9255], ["O", 0.6175, 0.0894, 0.6808], ["O", 0.9143, 0.625, 0.0299], ["Si", 0.1842, 0.9849, 0.1363], ["O", 0.5931, 0.8642, 0.7914], ["N", 0.371, 0.0497, 0.4009], ["O", 0.2372, 0.218, 0.8218], ["Al", 0.0439, 0.0668, 0.9473], ["Al", 0.831, 0.5966, 0.9052], ["O", 0.0695, 0.0336, 0.0897], ["N", 0.5676, 0.3572, 0.3356], ["Al", 0.0339, 0.2076, 0.286], ["O", 0.9954, 0.0171, 0.7024], ["N", 0.1876, 0.6096, 0.7214], ["Al", 0.6369, 0.9453, 0.6724], ["Si", 0.5905, 0.2132, 0.7164], ["Si", 0.9687, 0.2902, 0.0358], ["O", 0.0019, 0.5019, 0.6311], ["O", 0.8487, 0.1075, 0.5516], ["Al", 0.2676, 0.3283, 0.1603], ["O", 0.4459, 0.9714, 0.1819], ["Al", 0.8413, 0.1951, 0.4389], ["N", 0.6271, 0.6341, 0.9863], ["Si", 0.9993, 0.7181, 0.0867], ["O", 0.7858, 0.0065, 0.1314], ["O", 0.5463, 0.4085, 0.9238], ["N", 0.7891, 0.9172, 0.6745], ["N", 0.3451, 0.4398, 0.235], ["Si", 0.8546, 0.3983, 0.3823], ["O", 0.7593, 0.4648, 0.9338], ["Si", 0.0531, 0.8117, 0.5334], ["O", 0.8353, 0.3623, 0.7255], ["Al", 0.0527, 0.5314, 0.9686], ["O", 0.5084, 0.8112, 0.9673], ["N", 0.9449, 0.2901, 0.3754], ["O", 0.7845, 0.5634, 0.6028], ["Al", 0.3233, 0.9426, 0.293], ["Al", 0.643, 0.7696, 0.9041], ["O", 0.5627, 0.1689, 0.463], ["Si", 0.9897, 0.9395, 0.3741], ["Al", 0.4905, 0.9548, 0.441], ["O", 0.3766, 0.4724, 0.7424], ["O", 0.962, 0.9243, 0.5166], ["O", 0.3495, 0.152, 0.6204], ["O", 0.3101, 0.5926, 0.9182], ["N", 0.3622, 0.72, 0.5387], ["O", 0.8736, 0.8962, 0.3193], ["O", 0.6983, 0.2584, 0.1606], ["N", 0.5927, 0.325, 0.6171], ["O", 0.6153, 0.9458, 0.3247], ["N", 0.7574, 0.6895, 0.7995], ["O", 0.9761, 0.8217, 0.8083], ["N", 0.2118, 0.8567, 0.1915], ["O", 0.0641, 0.2251, 0.9512], ["Si", 0.6126, 0.2967, 0.468], ["Si", 0.2699, 0.9637, 0.9102], ["N", 0.3768, 0.0072, 0.8312], ["Si", 0.1804, 0.3049, 0.903], ["Si", 0.6313, 0.4953, 0.994], ["Si", 0.4283, 0.3367, 0.2955], ["O", 0.906, 0.5166, 0.431], ["O", 0.7872, 0.1174, 0.317], ["O", 0.5223, 0.1479, 0.017], ["Si", 0.9183, 0.5757, 0.5519], ["Si", 0.8877, 0.9991, 0.6195], ["O", 0.1164, 0.6654, 0.0183], ["O", 0.2824, 0.0302, 0.0402], ["O", 0.0159, 0.4152, 0.0528], ["O", 0.7679, 0.8589, 0.9405], ["O", 0.3615, 0.2797, 0.4088], ["O", 0.5942, 0.7842, 0.1739], ["O", 0.9421, 0.8415, 0.0725], ["O", 0.4504, 0.6088, 0.3419], ["O", 0.6359, 0.4969, 0.7313], ["Al", 0.7895, 0.3322, 0.8576], ["Al", 0.4486, 0.8707, 0.8428], ["O", 0.1706, 0.2578, 0.2585], ["N", 0.1382, 0.839, 0.645], ["Si", 0.0687, 0.9104, 0.7563], ["N", 0.1477, 0.4406, 0.8462], ["Al", 0.3554, 0.1479, 0.7632], ["O", 0.9476, 0.2158, 0.153], ["Al", 0.4228, 0.1034, 0.1085], ["Al", 0.735, 0.401, 0.6284], ["Si", 0.2733, 0.5292, 0.8071], ["Al", 0.7566, 0.974, 0.2847], ["N", 0.7563, 0.3325, 0.4765], ["N", 0.251, 0.6653, 0.3233], ["O", 0.2425, 0.3351, 0.0189], ["O", 0.3939, 0.7766, 0.7327], ["O", 0.6152, 0.4549, 0.1252], ["Al", 0.2759, 0.7, 0.0125], ["N", 0.0932, 0.8349, 0.3938], ["Si", 0.85, 0.9339, 0.0241], ["O", 0.902, 0.0303, 0.9454], ["Si", 0.525, 0.8727, 0.2438], ["Al", 0.8311, 0.8305, 0.7918], ["Si", 0.3536, 0.5837, 0.2412]]}, "structure_after_r2scan": {"lattice_angstrom": [[11.798, -0.285, 0.006], [-0.285, 11.569, 0.133], [0.006, 0.133, 12.006]], "sites_fractional": [["Al", 0.5055, 0.7065, 0.0672], ["Si", 0.6778, 0.38, 0.2238], ["O", 0.7949, 0.4434, 0.2684], ["O", 0.9618, 0.7128, 0.549], ["Si", 0.0703, 0.5278, 0.7516], ["Al", 0.4109, 0.1602, 0.491], ["O", 0.6728, 0.2449, 0.8294], ["Al", 0.8046, 0.164, 0.1662], ["Si", 0.6798, 0.6123, 0.6992], ["O", 0.5822, 0.6797, 0.6348], ["N", 0.4717, 0.262, 0.7889], ["N", 0.1369, 0.9768, 0.8644], ["Si", 0.1388, 0.7491, 0.2826], ["O", 0.8626, 0.2809, 0.962], ["Al", 0.2603, 0.7396, 0.6623], ["N", 0.5394, 0.8944, 0.5632], ["Al", 0.2962, 0.1602, 0.3071], ["O", 0.2284, 0.0372, 0.2446], ["Al", 0.4968, 0.4229, 0.8021], ["O", 0.2852, 0.8244, 0.9401], ["O", 0.9817, 0.5607, 0.8569], ["N", 0.3682, 0.6625, 0.1259], ["Si", 0.4776, 0.7694, 0.612], ["O", 0.0162, 0.6963, 0.231], ["N", 0.4261, 0.829, 0.3495], ["O", 0.0235, 0.0728, 0.3369], ["N", 0.3956, 0.2192, 0.1928], ["Si", 0.3635, 0.7003, 0.4045], ["Al", 0.5508, 0.2401, 0.9221], ["O", 0.6026, 0.092, 0.6882], ["O", 0.8801, 0.6341, 0.0412], ["Si", 0.1856, 0.9749, 0.1321], ["O", 0.5962, 0.8637, 0.786], ["N", 0.368, 0.0436, 0.3987], ["O", 0.2339, 0.2086, 0.8137], ["Al", 0.0462, 0.0623, 0.9482], ["Al", 0.8403, 0.6002, 0.905], ["O", 0.0745, 0.0295, 0.0879], ["N", 0.5785, 0.3492, 0.3307], ["Al", 0.0403, 0.214, 0.2731], ["O", 0.0053, 0.023, 0.698], ["N", 0.1885, 0.6169, 0.7364], ["Al", 0.6391, 0.9515, 0.6682], ["Si", 0.5869, 0.2233, 0.7105], ["Si", 0.9766, 0.2957, 0.0288], ["O", 0.998, 0.513, 0.6396], ["O", 0.8637, 0.1159, 0.5454], ["Al", 0.2825, 0.3218, 0.1431], ["O", 0.4426, 0.9627, 0.1842], ["Al", 0.8582, 0.1956, 0.4263], ["N", 0.6026, 0.6308, 0.9774], ["Si", 0.9716, 0.7172, 0.1032], ["O", 0.7794, 0.008, 0.1294], ["O", 0.546, 0.3946, 0.9467], ["N", 0.7912, 0.927, 0.6722], ["N", 0.3562, 0.4351, 0.2241], ["Si", 0.8685, 0.4042, 0.3756], ["O", 0.7546, 0.4693, 0.9327], ["Si", 0.0578, 0.8196, 0.5329], ["O", 0.8362, 0.3674, 0.722], ["Al", 0.0835, 0.5427, 0.9748], ["O", 0.5086, 0.8202, 0.9644], ["N", 0.9602, 0.3007, 0.3615], ["O", 0.7777, 0.5586, 0.603], ["Al", 0.3237, 0.9333, 0.2973], ["Al", 0.6377, 0.7669, 0.9001], ["O", 0.5629, 0.1507, 0.456], ["Si", 0.9903, 0.9418, 0.3725], ["Al", 0.5012, 0.9652, 0.4362], ["O", 0.3838, 0.5075, 0.8034], ["O", 0.9705, 0.9323, 0.5143], ["O", 0.3551, 0.157, 0.6169], ["O", 0.2344, 0.5821, 0.9577], ["N", 0.3583, 0.7131, 0.5431], ["O", 0.8711, 0.894, 0.3238], ["O", 0.7073, 0.2665, 0.1546], ["N", 0.6071, 0.3157, 0.5984], ["O", 0.6157, 0.9435, 0.3204], ["N", 0.757, 0.6857, 0.7987], ["O", 0.9717, 0.8215, 0.8018], ["N", 0.2053, 0.8365, 0.1773], ["O", 0.0672, 0.223, 0.95], ["Si", 0.6238, 0.2824, 0.459], ["Si", 0.2706, 0.961, 0.9093], ["N", 0.3772, 0.0091, 0.8289], ["Si", 0.1837, 0.2977, 0.8933], ["Si", 0.6324, 0.4963, 0.0009], ["Si", 0.4379, 0.3327, 0.2868], ["O", 0.9124, 0.5213, 0.4388], ["O", 0.7926, 0.1182, 0.3109], ["O", 0.5312, 0.1301, 0.0132], ["Si", 0.9145, 0.5811, 0.5572], ["Si", 0.8971, 0.0061, 0.6161], ["O", 0.0896, 0.6851, 0.0373], ["O", 0.2868, 0.0257, 0.0395], ["O", 0.0345, 0.4202, 0.0529], ["O", 0.7647, 0.8582, 0.9375], ["O", 0.3667, 0.2746, 0.3979], ["O", 0.5876, 0.7786, 0.1725], ["O", 0.9249, 0.8468, 0.0898], ["O", 0.4396, 0.602, 0.3484], ["O", 0.621, 0.4914, 0.744], ["Al", 0.7889, 0.3404, 0.8536], ["Al", 0.4535, 0.8764, 0.8384], ["O", 0.1809, 0.2497, 0.2399], ["N", 0.1426, 0.8445, 0.6438], ["Si", 0.0712, 0.9123, 0.754], ["N", 0.1454, 0.4266, 0.8322], ["Al", 0.3547, 0.1498, 0.7575], ["O", 0.9508, 0.2169, 0.1442], ["Al", 0.4274, 0.0938, 0.1053], ["Al", 0.7485, 0.3884, 0.6113], ["Si", 0.2589, 0.5367, 0.8319], ["Al", 0.7585, 0.9712, 0.2809], ["N", 0.7698, 0.3258, 0.4637], ["N", 0.2413, 0.6566, 0.3259], ["O", 0.2581, 0.3279, 0.0021], ["O", 0.3964, 0.7805, 0.7304], ["O", 0.6265, 0.4676, 0.1334], ["Al", 0.2493, 0.7229, 0.0479], ["N", 0.0955, 0.8387, 0.3913], ["Si", 0.8417, 0.9346, 0.0257], ["O", 0.9019, 0.0326, 0.9476], ["Si", 0.5216, 0.8638, 0.2453], ["Al", 0.8272, 0.8351, 0.7889], ["Si", 0.3499, 0.5802, 0.2425]]}, "run_times": ["r²SCAN and HSE06 on the channel's crystal in our DFT code (4 atoms): 11 s on 16 vCPUs (Intel Xeon).", "melt, quench and vibrations of the glass with PET-MAD, 6 runs (126 atoms): 1,967 to 2,327 s each on 4 vCPUs (Intel Xeon).", "r²SCAN relaxation of the glass in our DFT code, 6 runs (126 atoms): 115 to 253 s each on 16 vCPUs (AMD EPYC, Intel Xeon).", "levels of the glass in our DFT code, once with HSE06 and twice with dielectric-dependent PBE0, 6 runs (126 atoms): 173 to 290 s each on 16 vCPUs (AMD EPYC, Intel Xeon).", "melt and quench of the insulator on the channel with PET-MAD, 10 runs (307 atoms): 826 to 2,222 s each on 16 vCPUs (AMD EPYC, Intel Xeon).", "r²SCAN relaxation of the stack in our DFT code, 10 runs (397 atoms): 378 to 1,148 s each on 16 vCPUs (Intel Xeon)."]}